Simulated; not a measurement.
{"formula": "CdGa2S4", "space_group": "I-4", "property": "band gap under pressure", "method": {"name": "r²SCAN, from cells of slightly less and more volume with the shape and atoms relaxed, at 0 K", "program": "dft", "known_error": "In our tests of r²SCAN on nine mostly stiff crystals without moments, the gap's dE/d ln V was on average 1.0 eV from the measured one and its dE/dP 7 meV per GPa, though a soft crystal's error per GPa can be many times that."}, "notes": ["The remaining notes are on the crystal's structure and ground state.", "The gap in r²SCAN is typically 20 to 30% too narrow, by our tests."], "caution": "Some of these results are doubtful; see the notes after them.", "values": {"gap_slope_with_pressure_meV_per_GPa": null, "gap_slope_with_log_volume_eV": null, "least_direct_gap_slope_with_log_volume_eV": null, "hydrostatic_bulk_modulus_GPa": 43.6}, "structure": {"cell": {"a": 5.6, "c": 10.198}, "sites": [["Cd", "2a", 0, 0, 0], ["Ga", "2b", 0, 0, 0.5], ["Ga", "2c", 0, 0.5, 0.25], ["S", "8g", 0.2332, 0.2271, 0.6354]], "relaxed_in": "r²SCAN", "starting_structure": "a measured one from the Crystallography Open Database"}, "ground_state": {"method": "r²SCAN", "program": "dft", "energy_above_hull_meV_per_atom": 0, "band_gap_eV": 2.73, "magnetic_order": "none"}, "notes_on_the_results": {"notes": ["With 2% less and more volume (steps of 0.02 in ln V), and the shape and atoms relaxed, the pressure changes by +0.90 and −0.84 GPa, which is a bulk modulus of 43.6 GPa. Each 1% of volume changes a by 0.36% and c by 0.29%.", "The r²SCAN gap changes by +78 meV when squeezed and by −89 meV when stretched. Those make no single slope. The squeezed side alone gives a dE/d ln V of −3.92 eV and the stretched side −4.45, and neither counts as a result.", "The least direct gap changes by +78 meV when squeezed and by −89 meV when stretched. Those make no single slope. The squeezed side alone gives a dE/d ln V of −3.92 eV and the stretched side −4.45, and neither counts as a result.", "The remaining notes are on the crystal's structure and ground state.", "Learned potentials relaxed some other structures of this formula and put them higher, and DFT didn't calculate them, so one may still be lower."]}, "run_times": {"this_property": ["r²SCAN relaxation in a fixed cell, 5 runs (7 atoms, 245 k-points): from 5 s (1 step) to 11 s (4 steps) on 16 vCPUs (AMD EPYC), summing to 39 s.", "r²SCAN single point with band energies, 3 runs (7 atoms, 4×4×4 k-mesh): from 8 s (bands at 24 k-points) to 17 s (bands at 44 k-points) on 4 vCPUs (AMD EPYC), summing to 39 s.", "Together these used 13 vCPU-minutes."]}}